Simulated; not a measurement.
{"formula": "SrSe", "space_group": "Fm-3m", "property": "the gap and the moments in a hybrid functional", "method": {"name": "a hybrid functional, starting from the crystal as relaxed in r²SCAN+rVV10", "program": "dft", "settings": {"hybrid": "r2SCAN0"}, "run_in": "r²SCAN0", "as_run": ["The DFT code calculated the crystal as relaxed in r²SCAN+rVV10, with no atom moved, in r²SCAN0, which has 25% exact exchange at every range, with the rest of exchange and correlation from r²SCAN."], "in_general": "Bands and any moments are made self-consistent in the hybrid from the ground state's magnetic order, with atoms held and without spin–orbit coupling. The less a crystal screens, the more exact exchange it needs. In our tests against 125 nonmagnetic solids' measured gaps, HSE06 was mostly nearer where PBE0 gave under 5 eV, which averaged 0.5 too wide. PBE0 was nearer above. Beyond 6.5 eV both fell short. The DFT code gives the levels and the moments, and our own scripts find the band edges among them."}, "notes": ["The DFT code calculated the crystal as relaxed in r²SCAN+rVV10, with no atom moved, in r²SCAN0, which has 25% exact exchange at every range, with the rest of exchange and correlation from r²SCAN."], "values": {"band_gap_by_r²SCAN0_in_eV": 4.02}, "structure": {"cell": {"a": 6.242}, "sites": [["Sr", "4a", 0, 0, 0], ["Se", "4b", 0.5, 0.5, 0.5]], "relaxed_in": "r²SCAN+rVV10", "starting_structure": "a measured one from the Crystallography Open Database"}, "notes_on_the_results": {"notes": ["Band gap (r²SCAN0): 4.02 eV, indirect, from Γ to X. The least direct gap is 4.68 eV, at X. r²SCAN+rVV10's own gap is 2.59 eV, and its least direct gap is 3.18 eV."]}, "run_times": {"this_calculation": ["r²SCAN0 single point with band energies (2 atoms, 5×5×5 k-mesh, bands at 1 k-point): 7 s on 16 vCPUs (Intel Xeon)."]}}